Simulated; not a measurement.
{"formula": "Ti2MnSi2", "space_group": "P4/mbm", "property": "Bader charges", "method": {"name": "r²SCAN, with Bader's analysis of the density", "program": "our DFT code", "known_error": "In our tests on over 100 crystals, our DFT code's and VASP's mean charges of an element differed by 0.01 e in the median, and by about 0.3 e at most, in perchlorates, where our DFT code's match a calculation with all the electrons."}, "notes": ["A Bader charge is not an oxidation state: in a salt it's usually smaller, and in an alloy it also counts how the atoms share the space.", "Our own script averages the atoms' charges, and gives any maximum of the density on a bond between two like atoms of a non-metal or metalloid to those atoms.", "Electrons between the atoms, as in an electride, count as an atom's unless the density has a maximum there.", "The remaining notes are on the crystal's structure and ground state.", "r²SCAN can give a metal moments that are too large, or that the real one lacks, and can choose the wrong order."], "values": {"mean_charges_e": {"Ti": 1.28, "Mn": 0.09, "Si": -1.32}, "mean_basin_volumes_Å3": {"Ti": 10.5, "Mn": 14.5, "Si": 18.5}}, "structure": {"cell": {"a": 6.354, "c": 3.592}, "sites": [["Ti", "4g", 0.1711, 0.6711, 0], ["Mn", "2b", 0, 0, 0.5], ["Si", "4h", 0.3695, 0.8695, 0.5]], "relaxed_in": "r²SCAN", "starting_structure": "a calculated one from the Alexandria database"}, "ground_state": {"method": "r²SCAN", "program": "our DFT code", "energy_above_hull_meV_per_atom": 27, "magnetic_order": "ferromagnetic"}, "run_times": {"this_property": ["Our DFT code, r²SCAN single point with Bader charges (10 atoms, 576 k-points, spin-polarised): 1.9 min on 4 vCPUs (Intel Xeon)."]}}